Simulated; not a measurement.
{"material": "A free film of monoclinic (P2₁/c) Hf0.5Zr0.5O2 with (001) faces, 4 layers of cations thick, at its crystal's own lattice, with 2 × (O replaced by 2 F) on each face of the cell", "series": ["A free film of monoclinic (P2₁/c) Hf0.5Zr0.5O2 with (001) faces, 4 layers of cations thick, at its crystal's own lattice, with both faces ended alike. What changes is the ending.", "A free film of monoclinic (P2₁/c) Hf0.5Zr0.5O2 with (001) faces, at its crystal's own lattice, with 2 × (O replaced by 2 F) on each face of the cell. What changes is the thickness.", "A free film of a compound in the phase monoclinic (P2₁/c) with (001) faces, 4 layers of cations thick, at its crystal's own lattice, with 2 × (O replaced by 2 F) on each face of the cell. What changes is the compound.", "A free film of Hf0.5Zr0.5O2 with faces that come from the fluorite cube's {100}, 4 layers of cations thick, at its crystal's own lattice, with 2 × (O replaced by 2 F) on each face of the cell. What changes is the phase and its face."], "method": "Plane-wave PAW DFT in VASP 6.6.1, with static nuclei and a 600 eV cutoff, on a neutral periodic film of Hf4Zr4O12F8 with 14 Å of vacuum and a dipole correction. It was cut from the crystal's r²SCAN+rVV10 structure (indexed on a cell of 5.109, 5.208 and 5.269 Å at 90.0°, 99.2° and 90.0°), with a face of 5.109 × 5.208 Å at 90.0°. Hf and Zr fill alternate planes, which cross the film. Energies are on a 2×2 k-mesh that is shifted off Γ. Levels are on a 2×2 one with Γ, which can miss a band's edge, and so are HSE06's energies, as differences from r²SCAN+rVV10's. One-shot HSE06 is HSE06's energy and levels on r²SCAN+rVV10's orbitals, without self-consistency. There is no vibrational energy, substrate or electrode. The learned potential PET-MAD, with an electrostatic term of ours, relaxed 1038 arrangements of a face on 1 cut of the crystal, with the inside held, and then 12 whole films. It also relaxed 6 starts made from the forms that like films take at another thickness or strain, in a smaller cell or in a like compound, or from its own with Hf and Zr exchanged. With steps from PET-MAD, r²SCAN+rVV10 relaxed 1 structure. No larger cell was searched, and no other phase unless this film or a like one fell into it. Every atom was free, with no symmetry. The other functionals' values are single points on that structure and on its crystal's. By our own marks, a film keeps its phase if at most a twentieth of its middle layers' bonds break, as few are new, and as vectors they lie within 0.42 Å of the crystal's on average. A bond that moves by over 1.2 Å counts as broken.", "known_errors": ["We have no measured energy for this sort of ending.", "The crystals' ionisation energies in HSE06, one-shot or self-consistent, against 9 from photoemission on oxides and GaN: 7% off on average (our mark is 10%), and 3 are too large in size; the changes between them are 71% off (mark 50%), and 24 of 27 go the right way. This missed our marks.", "A search with twice the effort, from another seed, found a lower form, by over 0.02 J/m², in 3 of 34 films with an ending or moved ions that keep their phase. The largest gain was 0.09 J/m², or 8% of their mean surface energy.", "The records give the forms so found, but a film with no such start may have missed as much.", "In PBEsol, Quantum ESPRESSO's energies for each area differ from VASP's by 1.1% on average, in 82 of our bare films.", "On average over the 306 of our bare Hf0.5Zr0.5O2 films that had both, one-shot HSE06 differs from self-consistent HSE06 by 0.2% in the energy for each area, +0.05 eV (+0.6%) in the ionisation energy and +0.13 eV (+2.4%) in the gap."], "thickness_at_the_crystal's_density_nm": 1.04, "r²SCAN+rVV10_phase": "Of the 42 bonds that its middle has as cut, it has broken 0, and it has made 0 new. As vectors they lie 0.06 Å from the crystal's. The coordination there is 6.8. So it keeps its phase.", "energies": {"about": "The film's energy over that of its crystal and the gases, for the area of its two faces, so it's their mean. The cell takes up 8 HF and gives off 4 H2O, as free molecules at 0 K.", "surface_energy_J_per_m2": {"r²SCAN+rVV10": -0.958, "r²SCAN": -1.101, "PBEsol": -0.911, "LDA": -1.031, "one-shot HSE06": -0.98, "HSE06": -0.985}, "the_compound's_usual_phase": "monoclinic (P2₁/c)", "the_film's_energy_over_that_phase's_crystal_and_the_gases_meV_per_cation": {"r²SCAN+rVV10": -397.2, "r²SCAN": -456.9, "PBEsol": -378.2, "LDA": -427.6, "one-shot HSE06": -406.5, "HSE06": -408.7}, "its_own_crystal's_part_of_that_meV_per_cation": {"r²SCAN+rVV10": 0.4, "r²SCAN": 0.3, "PBEsol": 0.1, "LDA": 0.3, "one-shot HSE06": 0.1, "HSE06": 0.1}, "coverage": "7.52 × (O replaced by 2 F) per nm²", "energy_of_the_change_from_the_bare_film_eV": {"for": "each (O replaced by 2 F)", "r²SCAN+rVV10": -2.366, "r²SCAN": -2.278, "PBEsol": -2.082, "LDA": -2.422, "one-shot HSE06": -2.073, "HSE06": -2.075, "methods_agree_on_the_sign": "yes"}}, "r²SCAN+rVV10_stress": {"about": "The film's stress beyond its crystal's, as the mean of its two faces. It's positive where a face would shrink, and x is along the cell's first axis.", "surface_stress_N_per_m": {"xx": -1.01, "yy": -0.17, "xy": -1.37}}, "levels_eV": {"the_top's_vacuum_over_the_bottom's": {"r²SCAN+rVV10": -0.05, "r²SCAN": -0.05, "PBEsol": -0.05, "LDA": -0.04, "HSE06": -0.03}, "about_the_edges": "Against the vacuum beside each face. The film's own edges are its last filled and first empty levels, wherever in the film they lie. The crystal's edges are those of the bulk, placed by the mean potential at the middle layers' cations, so they leave out surface states and confinement.", "the_film's_own_edges": {"r²SCAN+rVV10": {"top": {"ionisation_energy": 9.6, "electron_affinity": 5.07}, "bottom": {"ionisation_energy": 9.65, "electron_affinity": 5.12}, "gap": 4.53}, "one-shot HSE06": {"top": {"ionisation_energy": 10.36, "electron_affinity": 4.6}, "bottom": {"ionisation_energy": 10.4, "electron_affinity": 4.65}, "gap": 5.75}, "HSE06": {"top": {"ionisation_energy": 10.48, "electron_affinity": 4.81}, "bottom": {"ionisation_energy": 10.51, "electron_affinity": 4.84}, "gap": 5.66}}, "the_crystal's_edges": {"r²SCAN+rVV10": {"top": {"ionisation_energy": 9.43, "electron_affinity": 5.11}, "bottom": {"ionisation_energy": 9.48, "electron_affinity": 5.16}, "gap": 4.32}, "one-shot HSE06": {"top": {"ionisation_energy": 10.16, "electron_affinity": 4.66}, "bottom": {"ionisation_energy": 10.21, "electron_affinity": 4.71}, "gap": 5.51}, "HSE06": {"top": {"ionisation_energy": 10.29, "electron_affinity": 4.87}, "bottom": {"ionisation_energy": 10.32, "electron_affinity": 4.9}, "gap": 5.41}}, "change_in_the_crystal's_ionisation_energy_from_the_bare_film_as_the_faces'_mean": {"r²SCAN+rVV10": 1.73, "one-shot HSE06": 1.74, "HSE06": 1.86, "methods_agree_on_the_sign": "yes"}}, "r²SCAN+rVV10_structure": {"about": "Coordinations are Hoppe's effective ones, with their weighted bond lengths. An anion's charge is Bader's, with its hydrogens'. A face's anions are those down to 1.2 Å under its outer layer of cations.", "space_group_within_0.05_A": "P1", "its_cut_leaves_two_like_faces": true, "the_crystal": {"coordination": 6.7, "bond_A": 2.134, "bader_charge_e": 2.66, "anions": ["4 O on 3 cations at 2.09 Å, -1.31 e", "4 O on 4 cations at 2.20 Å, -1.36 e"]}, "layers_of_cations_from_the_top": {"coordination": [6.5, 6.8, 6.8, 6.5], "bond_A": [2.08, 2.137, 2.137, 2.083], "bader_charge_e": [2.76, 2.66, 2.66, 2.76]}, "spacings_between_them_A": [2.644, 2.603, 2.64], "their_changes_from_the_crystal's_percent": [1.6, 0.1, 1.5], "each_face's_anions_and_any_foreign_ones_inside": {"top": ["1 F on 1 cation at 1.89 Å, -0.65 e", "3 F on 2 cations at 2.09 Å, -0.74 e", "1 O on 3 cations at 2.10 Å, -1.30 e"], "bottom": ["1 F on 1 cation at 1.89 Å, -0.66 e", "3 F on 2 cations at 2.08 Å, -0.74 e", "1 O on 3 cations at 2.09 Å, -1.30 e"]}, "cell_A": [[5.109, 0.0, 0.0], [0.0, 5.208, 0.0], [0.0, 0.0, 26.0]], "fractional_positions": {"F": "0.8764 0.8817 0.7303; 0.5484 0.2773 0.6948; 0.4257 0.7540 0.6903; 0.0943 0.1723 0.6609; 0.2581 0.8367 0.3374; 0.9174 0.2474 0.3079; 0.7966 0.7371 0.3032; 0.4654 0.1358 0.2697", "Zr": "0.7546 0.9524 0.6632; 0.8454 0.5444 0.5577; 0.9322 0.9624 0.4576; 0.0160 0.5371 0.3591", "Hf": "0.3332 0.4684 0.6385; 0.4172 0.0444 0.5406; 0.5031 0.4623 0.4405; 0.5935 0.0533 0.3359", "O": "0.9855 0.6650 0.6324; 0.6342 0.2380 0.6018; 0.5314 0.7556 0.5959; 0.1884 0.3435 0.5668; 0.0735 0.8446 0.5318; 0.7216 0.2626 0.5021; 0.6204 0.7450 0.4960; 0.2749 0.1650 0.4671; 0.1600 0.6604 0.4316; 0.8105 0.2507 0.4021; 0.7091 0.7659 0.3964; 0.3616 0.3387 0.3669"}}, "run_times": ["a crystal's r²SCAN+rVV10 relaxation in VASP, with steps from PET-MAD, 2 runs (12 atoms): 255 to 263 s each on 16 vCPUs (AMD EPYC).", "a search of the faces with the learned potential PET-MAD, 5 runs (24 to 28 atoms): 101 to 379 s each on 16 vCPUs (AMD EPYC, Intel Xeon).", "a film's r²SCAN+rVV10 relaxation in VASP, with steps from PET-MAD, 2 runs (24 to 28 atoms): 260 to 1,307 s each on 16 vCPUs (AMD EPYC, Intel Xeon).", "relaxations with the learned potential PET-MAD, 3 runs (24 to 28 atoms): 19 to 54 s each on 8 vCPUs (AMD EPYC).", "a film's single points in VASP, in r²SCAN+rVV10, r²SCAN, PBEsol and the LDA, with Bader's charges by critic2, 2 runs (24 to 28 atoms): 417 to 455 s each on 16 vCPUs (AMD EPYC).", "a film's one-shot HSE06 single point in VASP, after one in r²SCAN+rVV10, 2 runs (24 to 28 atoms): 246 to 349 s each on 16 vCPUs (AMD EPYC).", "a film's HSE06 single point in VASP, after one in r²SCAN+rVV10, 2 runs (24 to 28 atoms): 1,268 to 1,916 s each on 16 vCPUs (AMD EPYC).", "a crystal's single points in VASP, in r²SCAN+rVV10, r²SCAN, PBEsol and the LDA, with Bader's charges by critic2 (12 atoms): 230 s on 8 vCPUs (AMD EPYC).", "a crystal's one-shot HSE06 single point in VASP, after one in r²SCAN+rVV10, 3 runs (12 atoms): 151 to 210 s each on 8 vCPUs (AMD EPYC).", "a crystal's HSE06 single point in VASP, after one in r²SCAN+rVV10 (12 atoms): 619 s on 16 vCPUs (Intel Xeon).", "a crystal's single points in VASP, in r²SCAN+rVV10, r²SCAN, PBEsol and the LDA, with Bader's charges by critic2, 2 runs (12 atoms): 261 to 322 s each on 16 vCPUs (AMD EPYC).", "a crystal's HSE06 single point in VASP, after one in r²SCAN+rVV10, 2 runs (12 atoms): 861 to 929 s each on 32 vCPUs (AMD EPYC).", "a molecule's r²SCAN+rVV10 relaxation in VASP, and its single points in the other functionals, 2 runs (2 to 3 atoms): 457 to 496 s each on 16 vCPUs (AMD EPYC)."]}